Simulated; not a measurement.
{"formula": "PbTi4(PO4)6", "space_group": "R-3", "property": "elastic stiffness", "method": {"name": "r²SCAN, from the stresses under strains of about 1% with the atoms relaxed, at 0 K", "program": "dft", "known_error": "In our tests of r²SCAN on semiconductors and insulators without moments, the bulk modulus was typically 6% from the measured one (167 crystals), and the shear modulus 4%, mostly too high (57)."}, "notes": ["The constants are the independent ones, in Voigt's notation, with x along a and y in the plane of a and b.", "The first three moduli are a polycrystal's, as Hill's means of Reuss's and Voigt's bounds, and they give the sound speeds and the Debye temperature. The hydrostatic bulk modulus is a single crystal's, in the limit of zero pressure. The minimum conductivity is Cahill's estimate of what vibrations alone would carry in the same solid fully disordered, at high temperature, and isn't the crystal's.", "An elastically stable crystal can still have unstable vibrations.", "The values leave out spin–orbit coupling.", "The remaining notes are on the crystal's structure and ground state.", "In a wide-gap oxide of Ti, V, Nb, Ta, Mo or W, the gap in r²SCAN is typically 0 to 15% below the measured edge of absorption, by our tests."], "structure": {"cell": {"a": 8.339, "c": 22.755}, "sites": [["Pb", "3a", 0, 0, 0], ["Ti", "6c", 0, 0, 0.1497], ["Ti", "6c", 0, 0, 0.3544], ["P", "18f", 0.0025, 0.2848, 0.7482], ["O", "18f", 0.0114, 0.1878, 0.0916], ["O", "18f", 0.0171, 0.8205, 0.1945], ["O", "18f", 0.0693, 0.217, 0.3999], ["O", "18f", 0.0755, 0.2174, 0.6979]], "relaxed_in": "r²SCAN", "starting_structure": "a calculated one from the Materials Project"}, "values": {"bulk_modulus_GPa": 69.2, "shear_modulus_GPa": 55.3, "young_modulus_GPa": 131, "poisson_ratio": 0.18, "elastically_stable": true, "elastic_constants_GPa": {"C11": 120, "C12": 6.5, "C13": 59.7, "C33": 183, "C44": 66.9, "C14": -10.4, "C15": -1.4}, "density_g_per_cm3": 3.52, "hydrostatic_bulk_modulus_GPa": 63.3, "bulk_modulus_bounds_GPa": [63.3, 75.1], "shear_modulus_bounds_GPa": [52.7, 58.0], "universal_anisotropy_index": 0.69, "bulk_over_shear_modulus": 1.25, "young_moduli_along_x_y_z_GPa": [97.8, 97.8, 127], "linear_compressibilities_along_x_y_z_per_TPa": [7.68, 7.68, 0.45], "longitudinal_sound_speed_km_per_s": 6.37, "transverse_sound_speed_km_per_s": 3.96, "mean_sound_speed_km_per_s": 4.37, "debye_temperature_K": 552, "minimum_lattice_thermal_conductivity_W_per_m_K": 1.4}, "ground_state": {"method": "r²SCAN", "program": "dft", "energy_above_hull_meV_per_atom": 0, "magnetic_order": "none"}, "run_times": {"this_property": ["r²SCAN relaxation in a fixed cell for the elastic constants, 5 runs (35 atoms, 50 k-points): from 14 s (4 steps) to 44 s (6 steps) on 16 vCPUs (AMD EPYC), summing to 2.7 min."]}}